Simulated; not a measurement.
{"formula": "Re3B", "space_group": "Cmcm", "property": "relaxed structure and ground state", "method": {"name": "r²SCAN", "program": "VASP 6.6.1", "in_general": "The crystal is relaxed with density functional theory in VASP, a plane-wave PAW code, using r²SCAN, a meta-GGA functional, with spin. DFT starts from a learned potential's guess (PET-MAD or PET-OMat) where that lies near the starting structure, and from the starting structure too where the guess goes far. A few collinear magnetic orders are tried wherever a moment survives, and the relaxation keeps the starting symmetry unless such an order lowers it. All this is at 0 K, for perfectly ordered crystals, without zero-point energy, spin–orbit coupling, a Hubbard U or long-range dispersion forces. VASP gives the energies, forces and stresses, and our own optimiser moves the atoms and the cell, with the stress corrected for the finite cutoff.", "caveats": ["This is the usual orthorhombic Re₃B. A monoclinic form has been made under high pressure, of which we have no coordinates."]}, "structure": {"cell": {"a": 2.896, "b": 9.333, "c": 7.283}, "sites": [["Re", "4c", 0, 0.0756, 0.25], ["Re", "8f", 0, 0.3666, 0.0647], ["B", "4c", 0, 0.7544, 0.25]], "relaxed_in": "r²SCAN", "starting_structure": "a measured one from the Crystallography Open Database", "before_relaxation": {"space_group": "Cmcm", "cell": {"a": 2.89, "b": 9.313, "c": 7.258}, "sites": [["Re", "4c", 0, 0.0738, 0.25], ["Re", "8f", 0, 0.3655, 0.062], ["B", "4c", 0, 0.756, 0.25]]}}, "values": {"volume_Å3_per_atom": 12.3, "density_g_per_cm3": 19.21, "formation_energy_eV_per_atom": -0.224, "cohesive_energy_eV_per_atom": 7.31, "band_gap_eV": 0.0, "magnetic_order": "none"}, "measured": ["Measured at an unlisted temperature: a = 2.890 Å, b = 9.313 Å and c = 7.258 Å (Acta Chemica Scandinavica, 1960; COD 1511311). The relaxed volume is 0.8% larger. In the measured cell, the relaxed fractional coordinates put every atom within 0.03 Å of its measured place."], "notes_on_the_results": {"notes": ["Relaxed Re₃B: space group Cmcm, 8 atoms in the primitive cell, 12.30 Å³ per atom, 19.21 g/cm³", "Neighbours: Re1 has 2 B at 2.21 Å (82° apart) and 12 Re at 2.76 to 3.03 Å. Re2 has 3 B (2 at 2.24 and 1 at 2.56 Å, the nearest two 81° apart) and 11 Re at 2.66 to 3.03 Å. B has 8 Re (2 at 2.21, 4 at 2.24 and 2 at 2.56 Å).", "Formation energy: −0.224 eV per atom, from hcp Re (space group P6_3/mmc) and α-rhombohedral B (space group R-3m).", "Magnetism: no moments. No lower state came from starting with parallel spins.", "Band gap (r²SCAN): none, so it is a metal. The density of states at the Fermi level, averaged over about 0.1 eV, is 0.53 per eV per atom."]}, "run_times": {"this_calculation": ["VASP, r²SCAN single point, 4 runs (8 atoms): from 1.7 min (288 k-points, light settings) to 4.7 min (450 k-points) on 4 vCPUs (AMD EPYC), summing to 12 min.", "The learned potential PET-OMat, finite-difference Hessian to precondition DFT's relaxation, 2 runs (8 atoms): 11 to 12 s each on 4 vCPUs (Intel Xeon).", "VASP, r²SCAN relaxation, 2 runs (8 atoms): 2.6 min (450 k-points, 2 steps) and 2.7 min (192 k-points, 3 steps) on 16 vCPUs.", "VASP, r²SCAN single point with band energies (8 atoms, 432 k-points, bands at 209 k-points): 2.9 min on 16 vCPUs (AMD EPYC).", "Together these used 3.0 vCPU-hours."]}}